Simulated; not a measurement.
{"formula": "Cu2CdSnTe3S", "space_group": "Cm", "property": "relaxed structure and formation energy", "method": {"name": "r²SCAN+rVV10", "program": "dft", "known_error": "On compounds with a large volume per atom in our tests, it missed measured formation enthalpies by 0.06 eV per atom and volumes by 1.7% on average. Its competing phases and elements may have used one too. Put on one zero, their energies agreed within 0.13 meV per atom in nine of ten, but about one magnetic run in fifty ended in another state."}, "notes": ["A learned potential took the relaxation's first steps, and DFT finished it. No distortion of lower symmetry was looked for, except any that an order of spins or orbitals brings, so the crystal may be unstable against one.", "The values with spin–orbit coupling rest on a further run, with no atom moved. All the others leave it out.", "The hull is built from a list of measured and predicted phases of these elements, in the same method. Most of those were relaxed by a learned potential and then loosely by DFT, which in a few left the potential's cell as it was.", "In our tests the cohesive energies of 22 transition metals missed by 0.4 eV per atom on average, and a compound carries its elements' errors in proportion.", "A label such as Te1 counts that element's sites, in the structure's order.", "The formation energy is relative to fcc Cu, hcp Cd, grey Sn, trigonal Te and orthorhombic S₈.", "Our list of phases has no other structure of this formula, so none was compared.", "Its two gaps alone don't show whether spin–orbit coupling has inverted the bands.", "r²SCAN+rVV10 puts Cu's and Ag's filled d levels too high, so such a compound's gap is typically 0.6 to 1.1 eV too narrow, and can close."], "caution": "Some of these results are doubtful; see the notes after them.", "values": {"formation_energy_eV_per_atom": -0.295, "energy_above_hull_meV_per_atom": 32, "cohesive_energy_eV_per_atom": 3.25, "band_gap_eV": 0.18, "gap_is_direct": false, "least_direct_gap_eV": 0.21, "density_g_per_cm3": 5.88, "volume_Å3_per_atom": 27.3, "magnetic_order": "none", "formation_energy_with_spin_orbit_eV_per_atom": -0.289, "band_gap_with_spin_orbit_eV": 0.1, "least_direct_gap_with_spin_orbit_eV": 0.15, "dimensions_of_bonding": 3, "is_polar": true, "nearest_neighbours_Å": {"Cu–S": 2.28, "Sn–S": 2.49, "Cd–S": 2.57, "Cu–Te": 2.57}, "neighbours": {"Cu": "1 S at 2.28 Å and 3 Te (2 at 2.57 and 1 at 2.62 Å) [CuSTe₃ tetrahedron, angles 97 to 122°]", "Cd": "1 S at 2.57 Å and 3 Te (2 at 2.81 and 1 at 2.83 Å) [CdSTe₃ tetrahedron, angles 99 to 115°]", "Sn": "1 S at 2.49 Å and 3 Te (2 at 2.77 and 1 at 2.79 Å) [SnSTe₃ tetrahedron, angles 101 to 116°]", "Te1": "2 Cu at 2.62 Å, 1 Sn at 2.79 Å and 1 Cd at 2.83 Å", "Te2": "2 Cu at 2.57 Å, 1 Sn at 2.77 Å and 1 Cd at 2.81 Å", "S": "2 Cu at 2.28 Å, 1 Sn at 2.49 Å and 1 Cd at 2.57 Å"}, "shortest_distances_of_other_pairs_Å": {"Cu–Cu": 3.84, "Cu–Sn": 3.9, "Cu–Cd": 3.93}, "lowest_mixture_of_other_formulas": [{"formula": "Cu5Sn2Te7", "space_group": "C2", "share_of_atoms": 0.438, "formation_energy_eV_per_atom": -0.16, "structure_is_from": "the Materials Project"}, {"formula": "CdTe", "space_group": "F-43m", "share_of_atoms": 0.25, "formation_energy_eV_per_atom": -0.517, "structure_is_from": "the Materials Project"}, {"formula": "Cu3SnS4", "space_group": "I-42m", "share_of_atoms": 0.25, "formation_energy_eV_per_atom": -0.438, "structure_is_from": "Alexandria"}, {"formula": "SnTe", "space_group": "Fm-3m", "share_of_atoms": 0.062, "formation_energy_eV_per_atom": -0.283, "structure_is_from": "the Materials Project"}], "energy_above_that_mixture_meV_per_atom": 32}, "structure": {"cell": {"a": 8.544, "b": 8.569, "c": 7.3, "beta": 125.2}, "sites": [["Cu", "4b", 0, 0.2241, 0], ["Cd", "2a", 0.4687, 0, 0.4588], ["Sn", "2a", 0.0053, 0, 0.4693], ["Te", "2a", 0.6062, 0, 0.1873], ["Te", "4b", 0.1336, 0.25, 0.763], ["S", "2a", 0.101, 0, 0.2046]], "relaxed_in": "r²SCAN+rVV10", "before_relaxation": {"source": "a calculated one from the Open Quantum Materials Database", "space_group": "Cm", "cell": {"a": 8.672, "b": 8.687, "c": 7.406, "beta": 125.12}, "sites": [["Cu", "4b", 0, 0.2243, 0], ["Cd", "2a", 0.469, 0, 0.4613], ["Sn", "2a", 0.0028, 0, 0.4693], ["Te", "2a", 0.604, 0, 0.1862], ["Te", "4b", 0.1342, 0.2499, 0.7649], ["S", "2a", 0.1004, 0, 0.206]]}}, "notes_on_the_results": {"notes": ["With a gap as narrow as this crystal's, r²SCAN+rVV10 can put the wrong valley lowest, as it does in Ge.", "Through its 3 Te and 1 S, Cu shares corners with 4 Cu (Cu–S/Te–Cu 113 to 129°), 4 Cd and 4 Sn. Through its 3 Te and 1 S, Cd shares corners with 8 Cu and 4 Sn. Through its 3 Te and 1 S, Sn shares corners with 8 Cu and 4 Cd.", "No moments survive from a start with parallel spins.", "The band gap is indirect, from a point near k = (0, 0.07, 0) to the zone-boundary point k = (1, 0, −0.5). The least direct gap lies at Γ. Here k is in the reciprocal axes of the conventional cell."]}, "run_times": {"relaxation_and_ground_state": ["The learned potential PET-MAD, first guess at the structure, which DFT may not use (8 atoms): 15 s on 4 vCPUs (Intel Xeon).", "r²SCAN+rVV10 single point, 6 runs (8 atoms): from 10 s (60 k-points, light settings) to 30 s (6×6×6 k-mesh) on 4 vCPUs, summing to 1.9 min.", "r²SCAN+rVV10 relaxation (8 atoms, 80 k-points, 6 steps): 52 s on 4 vCPUs (Intel Xeon Platinum 8175M).", "r²SCAN+rVV10 single point with band energies, 3 runs (8 atoms, 5×5×5 k-mesh): from 20 s (bands at 10 k-points) to 89 s (bands at 172 k-points) on 4 vCPUs (Intel Xeon), summing to 2.1 min.", "r²SCAN+rVV10+SOC single point with band energies (8 atoms, 60 k-points, bands at 11 k-points): 79 s on 4 vCPUs (Intel Xeon Platinum 8488C).", "r²SCAN+rVV10+SOC single point with band energies (8 atoms, 60 k-points, with a search for the band edges over many further k-points): 25 s on 16 vCPUs (AMD EPYC).", "Together these used 32 vCPU-minutes."]}}